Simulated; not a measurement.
{"material": "amorphous As₂₁In₁₇Se₅₆S₆", "family": "infrared chalcogenide glasses", "design": {"base": "Se", "second": "As", "second_percent": 21, "third": "S", "third_percent": 6, "fourth": "In", "fourth_percent": 17}, "nominal_atomic_percent": {"As": 21.0, "In": 17.0, "S": 6.0, "Se": 56.0}, "method": "One cell of this glass, which learned potentials quenched from the melt and DFT then relaxed. One cell's values scatter about the glass's. The melts were cooled under a load, which was chosen to bring six trial glasses near their measured densities. So fast a quench leaves more disorder than a real glass has, and the composition may really crystallise or unmix. VASP then calculated the cells in r²SCAN+rVV10 at one k-point, without spin. A cell counts as relaxed if no force is over 0.15 eV/Å. A learned potential proposes how the ions follow a strain or a field, and directions in which it slides are pinned. That can leave one cell's modulus a fifth too high. The moduli are Voigt's averages, an upper bound. Neighbours are counted within 0.4 Å of the sum of their covalent radii but not across four-membered rings, and their means are over the atoms. The mean bond length averages each kind of bond's median. The formation energy is from the elements' crystals and molecules, whose runs had their own cutoff and k-meshes, with no correction. The electrons' responses are plain r²SCAN's. The spectrum is of independent electrons on a finer mesh, with the empty bands raised by HSE06's shift. Tauc's line is fitted where α is 100,000 to 400,000 per cm. The index is at 1550 nm, from that spectrum alone. The index leaves out the defects' absorption, below the Tauc gap or under 0.25 eV in r²SCAN. A nearly gapless cell's index can be a fifth from the others'.", "check_against_measurements": {"summary": "Against measurements on chalcogenide films and glasses, this method's mean error, and its root-mean-square error in a change, were: density 3% low and 4% (32 cases, and 1 with no value); Young's modulus 14% low and 20% (32 cases); index 7% high and 11% (18 cases); dielectric constant κ 4% high and 24% (8 cases, and 2 with no value); Tauc gap 22% low and 29% (27 cases). Over amorphous materials of all sorts, they were 1% high and 2% for 50 bond lengths, and 1% high and 13% for 53 coordination numbers. Between like materials the Tauc gap did no better than predicting no change. There were too few cases to judge dielectric constant κ. No formation energy or thermal conductivity was compared.", "properties": {"density": {"bar": "met", "least_change_taken_as_resolved": "10%"}, "Young's modulus": {"bar": "missed, with an error in a change of 20%, against a bar of 13% and 44% for predicting no change", "least_change_taken_as_resolved": "22%"}, "refractive index": {"bar": "missed, with an error in a change of 11%, against a bar of 3.5% and 22% for predicting no change", "least_change_taken_as_resolved": "13%"}, "mean bond length": {"bar": "missed, with an error in a change of 2.7% among films, against a bar of 2% and 22% for predicting no change", "least_change_taken_as_resolved": "4%"}, "mean coordination number": {"bar": "missed, with an error in a change of 13% (15% among films), against a bar of 10% and 69% for predicting no change", "least_change_taken_as_resolved": "17%"}}, "failed": {"Tauc gap, between like materials": "an error in a change of 29%, against a bar of 9% and 24% for predicting no change"}}, "atoms_in_the_cell": {"As": 21, "In": 17, "S": 6, "Se": 56}, "density_g_per_cm3": 4.786, "youngs_modulus_gpa": 22.886, "mean_coordination": 2.92, "mean_bond_length_angstrom": 2.551, "formation_energy_ev_per_atom": -0.257, "bulk_modulus_gpa": 20.044, "shear_modulus_gpa": 8.737, "failures": [], "structure_from_the_learned_potential": {"cubic_cell_side_angstrom": 14.08, "positions_angstrom": {"As": [[12.577, 0.208, 6.014], [9.874, 3.769, 1.51], [5.773, 11.859, 6.74], [11.087, 4.498, 6.794], [1.6, 9.442, 2.757], [4.604, 1.102, 4.317], [13.832, 7.354, 0.278], [1.229, 1.857, 12.059], [4.776, 2.113, 10.994], [11.714, 6.545, 3.166], [1.492, 5.187, 3.117], [7.282, 2.922, 13.431], [3.921, 5.532, 8.8], [10.203, 7.772, 9.152], [13.374, 9.25, 9.977], [2.943, 1.695, 0.901], [4.273, 8.51, 13.8], [7.017, 10.076, 1.21], [4.253, 9.58, 5.04], [9.553, 12.678, 0.613], [7.619, 8.629, 10.666]], "In": [[9.862, 12.553, 4.065], [7.676, 5.486, 7.86], [2.966, 9.052, 9.957], [2.01, 13.093, 3.479], [4.845, 12.049, 10.377], [8.963, 1.344, 11.128], [2.441, 5.472, 12.682], [0.837, 12.132, 10.536], [8.58, 5.979, 3.971], [5.232, 5.285, 1.619], [12.631, 10.086, 1.492], [6.502, 1.674, 7.741], [12.562, 1.165, 9.682], [12.019, 1.647, 13.205], [0.796, 5.075, 6.512], [4.578, 5.172, 5.384], [10.291, 11.404, 7.679]], "S": [[11.069, 0.037, 11.467], [7.633, 3.086, 1.527], [3.272, 6.782, 0.846], [12.016, 8.509, 13.807], [6.156, 3.286, 9.7], [6.511, 8.144, 0.032]], "Se": [[9.672, 3.643, 3.859], [8.342, 12.573, 8.936], [8.31, 9.098, 8.389], [12.647, 11.152, 11.23], [4.428, 13.546, 2.592], [3.67, 3.825, 3.207], [6.101, 6.697, 3.624], [2.167, 6.728, 4.895], [12.78, 5.389, 1.32], [2.499, 0.826, 5.369], [10.321, 0.618, 5.392], [3.062, 3.82, 7.257], [9.224, 3.67, 12.29], [5.171, 9.958, 8.923], [3.177, 0.404, 13.054], [6.574, 10.222, 5.163], [6.428, 14.012, 5.636], [5.321, 6.893, 7.302], [6.802, 3.661, 6.054], [4.199, 7.304, 11.678], [13.952, 13.91, 13.828], [1.425, 3.511, 0.15], [12.892, 2.238, 7.274], [9.127, 10.316, 0.119], [11.598, 12.426, 1.99], [0.089, 3.76, 4.367], [0.689, 0.744, 1.742], [5.625, 11.612, 13.973], [7.491, 6.262, 10.407], [0.728, 11.064, 4.385], [9.773, 3.872, 8.682], [11.871, 9.198, 8.063], [11.006, 1.672, 1.449], [3.476, 11.662, 6.011], [1.069, 0.482, 9.831], [2.852, 11.123, 11.827], [12.851, 5.596, 8.046], [9.99, 8.749, 11.339], [12.423, 12.916, 8.03], [3.976, 10.081, 2.693], [7.979, 13.042, 2.351], [4.525, 0.337, 9.24], [9.716, 7.357, 2.132], [1.045, 10.648, 0.795], [6.925, 12.012, 12.043], [2.638, 3.476, 10.713], [0.988, 10.326, 8.565], [0.158, 6.591, 12.151], [12.976, 3.217, 11.388], [7.02, 0.468, 12.656], [5.578, 4.564, 13.222], [8.93, 0.822, 8.578], [9.567, 6.621, 6.33], [12.858, 8.606, 3.627], [9.889, 10.398, 5.362], [1.966, 6.871, 8.784]]}}, "structure_relaxed_by_dft": {"cubic_cell_side_angstrom": 14.135, "positions_angstrom": {"As": [[12.654, 0.218, 5.993], [9.896, 3.749, 1.54], [5.797, 12.218, 6.947], [11.114, 4.491, 6.841], [1.354, 9.178, 2.991], [4.738, 0.769, 4.09], [13.965, 7.413, 0.239], [1.239, 1.873, 12.058], [4.843, 2.162, 11.056], [11.806, 6.499, 3.118], [1.585, 5.217, 3.132], [7.352, 2.872, 13.543], [3.908, 5.531, 8.868], [10.01, 7.866, 9.252], [13.283, 9.336, 10.047], [2.933, 1.645, 0.867], [4.479, 8.494, 13.782], [7.127, 10.178, 1.169], [4.064, 9.92, 5.219], [9.64, 12.848, 0.606], [7.477, 8.734, 10.648]], "In": [[9.886, 12.569, 4.084], [7.641, 5.483, 7.886], [2.902, 9.067, 10.069], [1.836, 12.507, 2.651], [4.767, 12.136, 10.472], [8.936, 1.428, 11.058], [2.604, 5.436, 12.774], [0.776, 12.173, 10.744], [8.66, 6.029, 4.037], [5.311, 5.24, 1.687], [12.518, 10.131, 1.473], [6.502, 1.769, 7.812], [12.6, 1.21, 9.668], [11.992, 1.747, 13.184], [0.781, 5.107, 6.566], [4.6, 5.23, 5.434], [10.379, 11.449, 7.659]], "S": [[11.061, 0.109, 11.455], [7.686, 2.998, 1.601], [3.415, 6.809, 0.806], [12.185, 8.601, 13.725], [6.283, 3.36, 9.832], [6.694, 8.152, 0.054]], "Se": [[9.776, 3.683, 3.905], [8.365, 12.592, 8.872], [8.157, 9.185, 8.344], [12.513, 11.312, 11.188], [4.434, 12.954, 2.733], [3.671, 3.823, 3.281], [6.159, 6.714, 3.658], [2.17, 6.782, 4.957], [12.883, 5.451, 1.219], [2.918, 0.424, 5.603], [10.389, 0.612, 5.37], [3.067, 3.844, 7.287], [9.309, 3.655, 12.444], [4.926, 10.191, 8.777], [3.199, 0.406, 13.051], [6.367, 10.525, 5.297], [6.57, 0.011, 5.569], [5.314, 6.935, 7.395], [6.781, 3.669, 6.028], [4.358, 7.33, 11.651], [13.943, 13.964, 13.758], [1.484, 3.498, 0.234], [12.974, 2.258, 7.237], [9.231, 10.493, 0.055], [11.683, 12.525, 2.041], [0.185, 3.758, 4.381], [0.664, 0.606, 1.667], [5.727, 11.665, 13.961], [7.802, 6.341, 10.427], [0.789, 10.996, 4.514], [9.747, 3.809, 8.689], [11.84, 9.23, 8.103], [11.149, 1.722, 1.469], [3.344, 12.316, 6.313], [1.063, 0.464, 9.917], [2.833, 11.129, 11.984], [12.879, 5.567, 8.108], [9.79, 9.076, 11.353], [12.504, 12.999, 8.008], [3.961, 9.739, 2.933], [8.036, 13.153, 2.339], [4.544, 0.415, 9.277], [9.802, 7.38, 2.145], [1.083, 10.585, 0.937], [6.964, 12.006, 11.967], [2.688, 3.522, 10.764], [0.918, 10.373, 8.727], [0.393, 6.702, 12.183], [13.07, 3.275, 11.378], [7.073, 0.497, 12.685], [5.675, 4.559, 13.317], [8.928, 0.817, 8.511], [9.588, 6.644, 6.432], [12.835, 8.651, 3.617], [9.845, 10.393, 5.359], [1.93, 6.857, 8.879]]}}, "run_times": ["melt and quench on a learned NEP in LAMMPS, and an anneal on PET-MAD-S 1.6, 6 runs (100 atoms): 1,122 to 1,451 s each on 4 vCPUs (AMD EPYC).", "r²SCAN+rVV10 relaxation in VASP, 6 runs (100 atoms): 554 to 2,701 s each on 16 vCPUs (AMD EPYC).", "r²SCAN response to a field in VASP, with no result, 3 runs: 132 to 163 s each on 16 vCPUs (AMD EPYC, Intel Xeon).", "r²SCAN+rVV10 elastic constants in VASP, 6 runs (100 atoms): 760 to 1,580 s each on 16 vCPUs (AMD EPYC, Intel Xeon).", "HSE06 levels in VASP, 4 runs (100 atoms): 170 to 358 s each on 16 vCPUs (AMD EPYC).", "r²SCAN optical spectrum in VASP, 4 runs (100 atoms): 452 to 1,097 s each on 16 vCPUs (AMD EPYC).", "r²SCAN response to a field in VASP (100 atoms): 1,997 s on 16 vCPUs (AMD EPYC).", "r²SCAN+rVV10 force constants in VASP (100 atoms): 520 s on 16 vCPUs (Intel Xeon)."]}